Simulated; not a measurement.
{"formula": "Cu3GaAl2Se6", "space_group": "C2", "property": "point defect", "of": {"defect": "Si on Ga's site"}, "method": {"name": "HSE06 supercell at one k-point, with the atoms held where r²SCAN left them after a search in PBEsol, and corrected for its size", "program": "VASP 6.6.1, with our DFT code for the band gap and the permittivities, and pydefect 0.10.1 for the correction", "known_error": "Twenty donors' levels were 0.13 eV from measured ones on average, but the eight deeper than 0.1 eV were 0.3 off and the worst 1.2."}, "notes": ["Charges from +1 to −1 were calculated, in a supercell of 72 atoms whose images lie 11.1 Å apart. There, at one mean-value k-point, away from Γ, VASP relaxed nine defect structures with PBEsol, and then, with r²SCAN, the best at each charge that the defect held. A relaxation stops, often at its first step in the second functional, once it is predicted to gain under 4 meV more in the first or 8 meV in the second, and that gain is counted. One that runs out of steps may have up to 50 meV left. The size correction (after Kumagai and Oba) uses a static permittivity of 9.6 to 10.1 by axis.", "Only the nearest neighbours are listed, so longer bonds may be left out.", "The remaining notes are on the crystal's structure and ground state.", "r²SCAN puts Cu's and Ag's filled d levels too high, so such a compound's gap is typically 0.6 to 1.1 eV too narrow, and can close."], "values": {"host_band_gap_eV": 1.91, "stable_charges": [1, -1], "further_charges_may_be_stable": true, "transition_levels": [{"charges": "+1/-1", "above_valence_band_eV": 1.72, "below_conduction_band_eV": 0.19}]}, "structure": {"cell": {"a": 7.919, "b": 11.061, "c": 12.521, "beta": 108.43}, "sites": [["Cu", "2a", 0, 0, 0], ["Cu", "2b", 0, 0.2517, 0.5], ["Cu", "4c", 0.1665, 0.5008, 0.3336], ["Cu", "4c", 0.1666, 0.75, 0.8328], ["Ga", "4c", 0.1668, 0.2505, 0.8337], ["Al", "2a", 0, 0.5005, 0], ["Al", "2b", 0, 0.7507, 0.5], ["Al", "4c", 0.1669, 1.0006, 0.3334], ["Se", "4c", 0.0822, 0.6245, 0.1665], ["Se", "4c", 0.0814, 0.8758, 0.6656], ["Se", "4c", 0.0834, 0.3765, 0.6662], ["Se", "4c", 0.0845, 0.1244, 0.1669], ["Se", "4c", 0.25, 0.3762, 0.0013], ["Se", "4c", 0.2495, 0.626, 0.5011]], "relaxed_in": "r²SCAN", "starting_structure": "a guess, made by putting other elements into another crystal's structure, and relaxing or resizing it with learned potentials"}, "ground_state": {"method": "r²SCAN", "program": "our DFT code", "energy_above_hull_meV_per_atom": 1, "magnetic_order": "none"}, "notes_on_the_results": {"notes": ["VASP then ran HSE06 on three of the defect's structures and on the perfect cell, with the atoms held. Those are the states that were stable in r²SCAN or might become so, and the hybrid hasn't tested any other charge. The valence-band top is the perfect cell's highest level, moved by r²SCAN's step from its k-point to the true top, and the gap of 1.9 eV is HSE06's by our DFT code.", "As the Fermi level rises through the gap, the defect's charge goes from +1 to −1. (+1/−1) lies 1.72 eV above the valence-band top and 0.19 eV below the conduction-band bottom. It takes more than one electron at once, but there the charge 0 lies 0.09 eV higher, so near that a negative U isn't shown.", "Counting from the valence-band top, the study from r²SCAN's energies, in the same gap, has (+1/−1) at 1.69 eV.", "At a charge of +1, it has 4 Se at 2.33 Å, where Ga had 4 Se at 2.43 Å. At a charge of −1, it has 3 Se at 2.45 to 2.50 Å, 2 Cu at 2.61 to 2.72 Å and 1 Al at 2.86 Å, where Ga had 4 Se at 2.43 Å (of which 1 Se is now 3.88 Å away), and lies 1.6 Å off the site."]}, "run_times": {"this_property": ["Our DFT code, r²SCAN single point (24 atoms, 24 k-points): 23 s on 4 vCPUs (AMD EPYC).", "Our DFT code, HSE06 single point with band energies (24 atoms, 45 k-points, bands at 1 k-point): 8.0 min on 32 vCPUs (AMD EPYC).", "Our DFT code, r²SCAN single point with band energies (24 atoms, 45 k-points, bands at 4 k-points): 18 s on 16 vCPUs (AMD EPYC).", "Our DFT code, r²SCAN DFPT Γ-point phonons, permittivity and Born charges with their ground state (24 atoms, 45 k-points, 192-point k-mesh for the density and further k-points of its own for the field's response): 12 min on 16 vCPUs (AMD EPYC).", "pydefect, finite-size charge corrections, 15 runs: 2 to 5 s each on 4 vCPUs, summing to 49 s.", "Its runs, timed or not, include those on the perfect crystal, and the semilocal search for the defect's structures."]}}